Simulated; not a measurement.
{"formula": "NiPNO5", "space_group": "Pmn2_1", "property": "altermagnetism and spin splitting", "method": {"name": "r²SCAN+U+rVV10 (U = 2.4 eV on Ni)", "program": "dft", "known_error": "Its classing of a given order agreed with a second analysis for all 137 antiferromagnets in our tests, so it is as sure as the calculated order and structure."}, "notes": ["These values belong to the calculated collinear order, which may well not be the real one, and another order would have others.", "The remaining notes are on the crystal's structure and ground state.", "In our tests on oxides of divalent Mn or Ni, the gap in r²SCAN with a U was mostly too narrow, by up to 1.8 eV.", "r²SCAN+U+rVV10 can choose the wrong magnetic order, or give one to a crystal that really has none."], "structure": {"cell": {"a": 6.095, "b": 6.977, "c": 5.201}, "sites": [["Ni", "2a", 0, 0.1544, 0], ["P", "2a", 0, 0.88, 0.4922], ["N", "2a", 0, 0.6972, 0.9879], ["O", "2a", 0, 0.0742, 0.3617], ["O", "2a", 0, 0.5656, 0.8687], ["O", "2a", 0, 0.9197, 0.794], ["O", "4b", 0.2042, 0.758, 0.4404]], "relaxed_in": "r²SCAN+U+rVV10 (U = 2.4 eV on Ni)", "starting_structure": "a calculated one from the Alexandria database"}, "values": {"is_altermagnet": false, "largest_spin_moment_within_a_sphere_μB": 1.66, "best_other_order_less_best_altermagnet_meV_per_magnetic_atom": -0.7}, "ground_state": {"method": "r²SCAN+U+rVV10", "program": "dft", "energy_above_hull_meV_per_atom": 230, "magnetic_order": "antiferromagnetic"}, "notes_on_the_results": {"notes": ["In the calculated order, spins are opposed in half of the Ni–Ni pairs at 4.55 Å and in none at 5.20 Å. The real crystal's pattern can be another.", "It isn't an altermagnet, since a translation takes one spin's atoms to the other's, which makes the two spins' bands the same at every k-point. Of the orders that were searched, the best altermagnet lies 0.7 meV per Ni higher. That compares the best order of each sort on the structure and k-points of the search's rougher runs, and so leaves out what each gains by relaxing."]}}